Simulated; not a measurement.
{"formula": "CoGeTe", "space_group": "Pbca", "property": "self-trapping of a carrier as a small polaron", "of": {"carrier": "electron"}, "method": {"name": "r²SCAN supercell at one k-point, searched from several distortions in PBEsol, with the carrier's self-interaction avoided by taking its energy from an orbital of the distorted, neutral cell and its forces from a run with a twentieth of it", "program": "VASP 6.6.1, with our DFT code for the permittivities", "known_error": "In 34 cases in oxides and halides, of which only three were free holes, it agreed with measurement on whether a carrier traps itself."}, "notes": ["The values leave out spin–orbit coupling."], "caution": "The crystal's structure or ground state is in some doubt; see the notes after the results.", "structure": {"cell": {"a": 6.168, "b": 6.208, "c": 11.128}, "sites": [["Co", "8c", 0, 0.1105, 0.1108], ["Ge", "8c", 0.1631, 0.2256, 0.9315], ["Te", "8c", 0.1184, 0.0093, 0.6755]], "relaxed_in": "r²SCAN", "starting_structure": "a calculated one from the Materials Project"}, "values": {"trapping_energy_eV": 0.0}, "ground_state": {"method": "r²SCAN", "program": "our DFT code", "energy_above_hull_meV_per_atom": 18, "magnetic_order": "none"}, "notes_on_the_results": {"notes": ["The supercell has 96 atoms, and its images lie 12.4 Å apart. In that cell, at one mean-value k-point, away from Γ, VASP relaxed one starting distortion with PBEsol, in which it never bound the electron, and then that one with r²SCAN. In r²SCAN, at that k-point, the undistorted cell's lowest empty orbital is 77% on Co, 17% on Te and 6% on Ge, counting only what lies within spheres about the atoms, which would miss much of it if it is s-like.", "No self-trapped electron was found. From the likeliest starting structure it spread too far to count as localised in both functionals, even when the forces that it exerts on the atoms were artificially increased. So the trapping energy is given as 0. A large polaron, wider than the cell, isn't ruled out.", "A starting distortion around a single atom was calculated for Co, and for no other element. Co is kept low-spin, though an electron may really make it high-spin.", "The remaining notes are on the crystal's structure and ground state.", "The ground state's band edges weren't searched for again with spin–orbit coupling, so its gap with that may be too wide.", "In r²SCAN, a gap as narrow as this crystal's is often half the real one, or less."]}, "run_times": {"this_property": ["Our DFT code, r²SCAN single point (24 atoms, 24 k-points): 14 s on 4 vCPUs (AMD EPYC).", "Our DFT code, r²SCAN DFPT permittivity and Born charges with their ground state (24 atoms, 18 k-points): 14 min on 16 vCPUs (AMD EPYC).", "Our DFT code, r²SCAN DFPT Γ-point phonons with their ground state (24 atoms, 18 k-points): 1.7 h on 16 vCPUs (AMD EPYC)."]}}